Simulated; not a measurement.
{"series": "Core levels of the products of the adsorption of WOCl4 on the close-packed faces of bare metals", "what_changes": "the metal", "about": "These values are gathered from the members' own records, and the series may have further members that aren't given here. A pair of members is compared in the methods that have both. The methods disagree on it if two put it in opposite orders, each by more than any stated margin, and it's otherwise too close to tell if one is within that margin. Signs are counted likewise. A percentage is null where the mean size is within the margin. Agreement between methods doesn't show that they're right.", "quantities": [{"quantity": "W 4f7/2 binding energy from the Fermi level, in eV", "methods_and_checks": ["Plane-wave PAW DFT in VASP 6.6.1, as the difference of total energies with and without a core hole, corrected on a surface for the hole's periodic images. Each functional takes the same structure, which r²SCAN+rVV10 in our DFT code relaxed, mostly from a learned potential's proposal. Each element's binding energies are tied to one measured line, so the functionals' agreement on their size shows little, and it's their changes between members that test them. The runs have a frozen core, and on our test molecules r²SCAN's 2p shifts of Al, Si, P and S were on average 6 to 7% larger than all-electron PySCF's, by up to 0.6 eV, and some metals' were off by as large a share or more. A small shift whose initial- and final-state parts nearly cancel can be off by a larger one. A member with unlike atoms of an element gives the sort that its note names. Unless the quantity names an element, that atom can be of another element from one member to the next, as the one that binds comes first. Outside metals each face has its own zero, its vacuum level, so a change of binding energy between faces includes that of their potentials, and spectra wouldn't show it as it stands. Members can differ in their site and coverage, and their own records have the known errors."], "members": [{"member": "bare Co(0001)", "note": "4f7/2 of W in Cl3OW, bonded to O and 3 Cl, and to 3 Co of the surface; its sort is unchecked against measurements", "r²SCAN": 32.55, "RPBE": 32.57, "PBEsol": 32.58}, {"member": "bare Mo(110)", "note": "4f7/2 of W in Cl3OW, bonded to O and 3 Cl, and to 2 Mo of the surface; its sort is unchecked against measurements", "r²SCAN": 32.06, "RPBE": 31.99, "PBEsol": 31.98}, {"member": "bare Ru(0001)", "note": "4f7/2 of W in Cl3OW, bonded to O and 3 Cl, and to 2 Ru of the surface; its sort is unchecked against measurements", "r²SCAN": 32.71, "RPBE": 32.59, "PBEsol": 32.57}, {"member": "bare Rh(111)", "note": "4f7/2 of W in Cl2OW, bonded to O and 2 Cl, and to 2 Rh of the surface; its sort is unchecked against measurements", "r²SCAN": 32.87, "RPBE": 32.74, "PBEsol": 32.71}, {"member": "bare W(110)", "note": "4f7/2 of W in ClOW, bonded to O and Cl, and to 3 W of the surface; its sort is unchecked against measurements", "r²SCAN": 31.54, "RPBE": 31.49, "PBEsol": 31.5}, {"member": "bare Ir(111)", "note": "4f7/2 of W in Cl3OW, bonded to O and 3 Cl, and to 2 Ir of the surface; its sort is unchecked against measurements", "r²SCAN": 33.01, "RPBE": 32.86, "PBEsol": 32.84}], "agreement": {"margin": 0.1, "all methods": {"on_each_member's_sign": {"agree": 6, "disagree": 0}, "on_each_pair's_order": {"agree": 14, "disagree": 0, "too_close_to_tell": 1}}, "RPBE against r²SCAN": {"on_each_member's_sign": {"agree": 6, "disagree": 0}, "on_each_pair's_order": {"agree": 14, "disagree": 0, "too_close_to_tell": 1}, "mean_difference": -0.0833, "mean_absolute_difference_as_percent_of_the_mean_size": 0.3, "mean_absolute_difference_in_changes_between_members_as_percent_of_their_mean_size": 11.5}, "PBEsol against r²SCAN": {"on_each_member's_sign": {"agree": 6, "disagree": 0}, "on_each_pair's_order": {"agree": 14, "disagree": 0, "too_close_to_tell": 1}, "mean_difference": -0.0933, "mean_absolute_difference_as_percent_of_the_mean_size": 0.3, "mean_absolute_difference_in_changes_between_members_as_percent_of_their_mean_size": 14.3}}}, {"quantity": "shift from free WOCl4's W bonded to O and 4 Cl, in eV", "methods_and_checks": ["Plane-wave PAW DFT in VASP 6.6.1, as the difference of total energies with and without a core hole, corrected on a surface for the hole's periodic images. Each functional takes the same structure, which r²SCAN+rVV10 in our DFT code relaxed, mostly from a learned potential's proposal. Each element's binding energies are tied to one measured line, so the functionals' agreement on their size shows little, and it's their changes between members that test them. The runs have a frozen core, and on our test molecules r²SCAN's 2p shifts of Al, Si, P and S were on average 6 to 7% larger than all-electron PySCF's, by up to 0.6 eV, and some metals' were off by as large a share or more. A small shift whose initial- and final-state parts nearly cancel can be off by a larger one. A member with unlike atoms of an element gives the sort that its note names. Unless the quantity names an element, that atom can be of another element from one member to the next, as the one that binds comes first. Outside metals each face has its own zero, its vacuum level, so a change of binding energy between faces includes that of their potentials, and spectra wouldn't show it as it stands. Members can differ in their site and coverage, and their own records have the known errors."], "members": [{"member": "bare Co(0001)", "note": "4f7/2 of W in Cl3OW, bonded to O and 3 Cl, and to 3 Co of the surface; counted from free WOCl4's W bonded to O and 4 Cl; its sort is unchecked against measurements", "r²SCAN": -5.32, "RPBE": -5.06, "PBEsol": -4.73}, {"member": "bare Mo(110)", "note": "4f7/2 of W in Cl3OW, bonded to O and 3 Cl, and to 2 Mo of the surface; counted from free WOCl4's W bonded to O and 4 Cl; its sort is unchecked against measurements", "r²SCAN": -6.2, "RPBE": -5.98, "PBEsol": -5.69}, {"member": "bare Ru(0001)", "note": "4f7/2 of W in Cl3OW, bonded to O and 3 Cl, and to 2 Ru of the surface; counted from free WOCl4's W bonded to O and 4 Cl; its sort is unchecked against measurements", "r²SCAN": -5.13, "RPBE": -4.95, "PBEsol": -4.67}, {"member": "bare Rh(111)", "note": "4f7/2 of W in Cl2OW, bonded to O and 2 Cl, and to 2 Rh of the surface; counted from free WOCl4's W bonded to O and 4 Cl; its sort is unchecked against measurements", "r²SCAN": -4.88, "RPBE": -4.71, "PBEsol": -4.41}, {"member": "bare W(110)", "note": "4f7/2 of W in ClOW, bonded to O and Cl, and to 3 W of the surface; counted from free WOCl4's W bonded to O and 4 Cl; its sort is unchecked against measurements", "r²SCAN": -6.43, "RPBE": -6.24, "PBEsol": -6.0}, {"member": "bare Ir(111)", "note": "4f7/2 of W in Cl3OW, bonded to O and 3 Cl, and to 2 Ir of the surface; counted from free WOCl4's W bonded to O and 4 Cl; its sort is unchecked against measurements", "r²SCAN": -4.32, "RPBE": -4.2, "PBEsol": -3.93}], "agreement": {"margin": 0.1, "all methods": {"on_each_member's_sign": {"agree": 6, "disagree": 0}, "on_each_pair's_order": {"agree": 14, "disagree": 0, "too_close_to_tell": 1}}, "RPBE against r²SCAN": {"on_each_member's_sign": {"agree": 6, "disagree": 0}, "on_each_pair's_order": {"agree": 15, "disagree": 0}, "mean_difference": 0.19, "mean_absolute_difference_as_percent_of_the_mean_size": 3.5, "mean_absolute_difference_in_changes_between_members_as_percent_of_their_mean_size": 5.9}, "PBEsol against r²SCAN": {"on_each_member's_sign": {"agree": 6, "disagree": 0}, "on_each_pair's_order": {"agree": 14, "disagree": 0, "too_close_to_tell": 1}, "mean_difference": 0.475, "mean_absolute_difference_as_percent_of_the_mean_size": 8.8, "mean_absolute_difference_in_changes_between_members_as_percent_of_their_mean_size": 8.5}}}, {"quantity": "Cl 2p3/2 binding energy from the Fermi level, in eV", "methods_and_checks": ["Plane-wave PAW DFT in VASP 6.6.1, as the difference of total energies with and without a core hole, corrected on a surface for the hole's periodic images. Each functional takes the same structure, which r²SCAN+rVV10 in our DFT code relaxed, mostly from a learned potential's proposal. Each element's binding energies are tied to one measured line, so the functionals' agreement on their size shows little, and it's their changes between members that test them. The runs have a frozen core, and on our test molecules r²SCAN's 2p shifts of Al, Si, P and S were on average 6 to 7% larger than all-electron PySCF's, by up to 0.6 eV, and some metals' were off by as large a share or more. A small shift whose initial- and final-state parts nearly cancel can be off by a larger one. A member with unlike atoms of an element gives the sort that its note names. Unless the quantity names an element, that atom can be of another element from one member to the next, as the one that binds comes first. Outside metals each face has its own zero, its vacuum level, so a change of binding energy between faces includes that of their potentials, and spectra wouldn't show it as it stands. Members can differ in their site and coverage, and their own records have the known errors."], "members": [{"member": "bare Co(0001)", "note": "2p3/2 of Cl, bonded to 3 Co of the surface; its sort is unchecked against measurements", "r²SCAN": 198.58, "RPBE": 198.65, "PBEsol": 198.68}, {"member": "bare Mo(110)", "note": "2p3/2 of Cl, bonded to 3 Mo of the surface; its sort is unchecked against measurements", "r²SCAN": 199.36, "RPBE": 199.39, "PBEsol": 199.44}, {"member": "bare Ru(0001)", "note": "2p3/2 of Cl, bonded to 3 Ru of the surface; its sort is unchecked against measurements", "r²SCAN": 198.86, "RPBE": 198.93, "PBEsol": 198.99}, {"member": "bare Rh(111)", "note": "2p3/2 of Cl, bonded to 3 Rh of the surface; its sort is unchecked against measurements", "r²SCAN": 198.56, "RPBE": 198.65, "PBEsol": 198.71}, {"member": "bare W(110)", "note": "2p3/2 of Cl, bonded to 3 W of the surface; its sort is unchecked against measurements", "r²SCAN": 199.53, "RPBE": 199.58, "PBEsol": 199.61}, {"member": "bare Ir(111)", "note": "2p3/2 of Cl, bonded to 3 Ir of the surface; its sort is unchecked against measurements", "r²SCAN": 198.71, "RPBE": 198.8, "PBEsol": 198.85}], "agreement": {"margin": 0.1, "all methods": {"on_each_member's_sign": {"agree": 6, "disagree": 0}, "on_each_pair's_order": {"agree": 14, "disagree": 0, "too_close_to_tell": 1}}, "RPBE against r²SCAN": {"on_each_member's_sign": {"agree": 6, "disagree": 0}, "on_each_pair's_order": {"agree": 14, "disagree": 0, "too_close_to_tell": 1}, "mean_difference": 0.0667, "mean_absolute_difference_as_percent_of_the_mean_size": 0.0, "mean_absolute_difference_in_changes_between_members_as_percent_of_their_mean_size": 5.7}, "PBEsol against r²SCAN": {"on_each_member's_sign": {"agree": 6, "disagree": 0}, "on_each_pair's_order": {"agree": 14, "disagree": 0, "too_close_to_tell": 1}, "mean_difference": 0.113, "mean_absolute_difference_as_percent_of_the_mean_size": 0.1, "mean_absolute_difference_in_changes_between_members_as_percent_of_their_mean_size": 7.6}}}, {"quantity": "shift from free WOCl4's Cl bonded to W, in eV", "methods_and_checks": ["Plane-wave PAW DFT in VASP 6.6.1, as the difference of total energies with and without a core hole, corrected on a surface for the hole's periodic images. Each functional takes the same structure, which r²SCAN+rVV10 in our DFT code relaxed, mostly from a learned potential's proposal. Each element's binding energies are tied to one measured line, so the functionals' agreement on their size shows little, and it's their changes between members that test them. The runs have a frozen core, and on our test molecules r²SCAN's 2p shifts of Al, Si, P and S were on average 6 to 7% larger than all-electron PySCF's, by up to 0.6 eV, and some metals' were off by as large a share or more. A small shift whose initial- and final-state parts nearly cancel can be off by a larger one. A member with unlike atoms of an element gives the sort that its note names. Unless the quantity names an element, that atom can be of another element from one member to the next, as the one that binds comes first. Outside metals each face has its own zero, its vacuum level, so a change of binding energy between faces includes that of their potentials, and spectra wouldn't show it as it stands. Members can differ in their site and coverage, and their own records have the known errors."], "members": [{"member": "bare Co(0001)", "note": "2p3/2 of Cl, bonded to 3 Co of the surface; counted from free WOCl4's Cl bonded to W; its sort is unchecked against measurements", "r²SCAN": -2.41, "RPBE": -2.47, "PBEsol": -2.23}, {"member": "bare Mo(110)", "note": "2p3/2 of Cl, bonded to 3 Mo of the surface; counted from free WOCl4's Cl bonded to W; its sort is unchecked against measurements", "r²SCAN": -2.02, "RPBE": -2.06, "PBEsol": -1.84}, {"member": "bare Ru(0001)", "note": "2p3/2 of Cl, bonded to 3 Ru of the surface; counted from free WOCl4's Cl bonded to W; its sort is unchecked against measurements", "r²SCAN": -2.1, "RPBE": -2.11, "PBEsol": -1.85}, {"member": "bare Rh(111)", "note": "2p3/2 of Cl, bonded to 3 Rh of the surface; counted from free WOCl4's Cl bonded to W; its sort is unchecked against measurements", "r²SCAN": -2.31, "RPBE": -2.28, "PBEsol": -2.02}, {"member": "bare W(110)", "note": "2p3/2 of Cl, bonded to 3 W of the surface; counted from free WOCl4's Cl bonded to W; its sort is unchecked against measurements", "r²SCAN": -1.56, "RPBE": -1.63, "PBEsol": -1.49}, {"member": "bare Ir(111)", "note": "2p3/2 of Cl, bonded to 3 Ir of the surface; counted from free WOCl4's Cl bonded to W; its sort is unchecked against measurements", "r²SCAN": -1.74, "RPBE": -1.75, "PBEsol": -1.52}], "agreement": {"margin": 0.1, "all methods": {"on_each_member's_sign": {"agree": 6, "disagree": 0}, "on_each_pair's_order": {"agree": 12, "disagree": 0, "too_close_to_tell": 3}}, "RPBE against r²SCAN": {"on_each_member's_sign": {"agree": 6, "disagree": 0}, "on_each_pair's_order": {"agree": 13, "disagree": 0, "too_close_to_tell": 2}, "mean_difference": -0.0267, "mean_absolute_difference_as_percent_of_the_mean_size": 1.8, "mean_absolute_difference_in_changes_between_members_as_percent_of_their_mean_size": 11.3}, "PBEsol against r²SCAN": {"on_each_member's_sign": {"agree": 6, "disagree": 0}, "on_each_pair's_order": {"agree": 12, "disagree": 0, "too_close_to_tell": 3}, "mean_difference": 0.198, "mean_absolute_difference_as_percent_of_the_mean_size": 9.8, "mean_absolute_difference_in_changes_between_members_as_percent_of_their_mean_size": 22.4}}}, {"quantity": "O 1s binding energy from the Fermi level, in eV", "methods_and_checks": ["Plane-wave PAW DFT in VASP 6.6.1, as the difference of total energies with and without a core hole, corrected on a surface for the hole's periodic images. Each functional takes the same structure, which r²SCAN+rVV10 in our DFT code relaxed, mostly from a learned potential's proposal. Each element's binding energies are tied to one measured line, so the functionals' agreement on their size shows little, and it's their changes between members that test them. The runs have a frozen core, and on our test molecules r²SCAN's 2p shifts of Al, Si, P and S were on average 6 to 7% larger than all-electron PySCF's, by up to 0.6 eV, and some metals' were off by as large a share or more. A small shift whose initial- and final-state parts nearly cancel can be off by a larger one. A member with unlike atoms of an element gives the sort that its note names. Unless the quantity names an element, that atom can be of another element from one member to the next, as the one that binds comes first. Outside metals each face has its own zero, its vacuum level, so a change of binding energy between faces includes that of their potentials, and spectra wouldn't show it as it stands. Members can differ in their site and coverage, and their own records have the known errors."], "members": [{"member": "bare Co(0001)", "note": "1s of O in Cl3OW, bonded to W, and to Co of the surface; its sort is unchecked against measurements", "r²SCAN": 530.18, "RPBE": 530.31, "PBEsol": 530.49}, {"member": "bare Mo(110)", "note": "1s of O in Cl3OW, bonded to W, and to Mo of the surface; its sort is unchecked against measurements", "r²SCAN": 530.18, "RPBE": 530.24, "PBEsol": 530.42}, {"member": "bare Ru(0001)", "note": "1s of O in Cl3OW, bonded to W, and to Ru of the surface; its sort is unchecked against measurements", "r²SCAN": 530.26, "RPBE": 530.32, "PBEsol": 530.49}, {"member": "bare Rh(111)", "note": "1s of O in Cl2OW, bonded to W, and to Rh of the surface; its sort is unchecked against measurements", "r²SCAN": 530.3, "RPBE": 530.33, "PBEsol": 530.51}, {"member": "bare W(110)", "note": "1s of O in ClOW, bonded to W, and to W of the surface; its sort is unchecked against measurements", "r²SCAN": 530.02, "RPBE": 530.1, "PBEsol": 530.28}, {"member": "bare Ir(111)", "note": "1s of O in Cl3OW, bonded to W, and to Ir of the surface; its sort is unchecked against measurements", "r²SCAN": 530.27, "RPBE": 530.33, "PBEsol": 530.5}], "agreement": {"margin": 0.1, "all methods": {"on_each_member's_sign": {"agree": 6, "disagree": 0}, "on_each_pair's_order": {"agree": 5, "disagree": 0, "too_close_to_tell": 10}}, "RPBE against r²SCAN": {"on_each_member's_sign": {"agree": 6, "disagree": 0}, "on_each_pair's_order": {"agree": 5, "disagree": 0, "too_close_to_tell": 10}, "mean_difference": 0.07, "mean_absolute_difference_as_percent_of_the_mean_size": 0.0, "mean_absolute_difference_in_changes_between_members_as_percent_of_their_mean_size": 32.0}, "PBEsol against r²SCAN": {"on_each_member's_sign": {"agree": 6, "disagree": 0}, "on_each_pair's_order": {"agree": 5, "disagree": 0, "too_close_to_tell": 10}, "mean_difference": 0.247, "mean_absolute_difference_as_percent_of_the_mean_size": 0.0, "mean_absolute_difference_in_changes_between_members_as_percent_of_their_mean_size": 34.3}}}, {"quantity": "shift from free WOCl4's O bonded to W, in eV", "methods_and_checks": ["Plane-wave PAW DFT in VASP 6.6.1, as the difference of total energies with and without a core hole, corrected on a surface for the hole's periodic images. Each functional takes the same structure, which r²SCAN+rVV10 in our DFT code relaxed, mostly from a learned potential's proposal. Each element's binding energies are tied to one measured line, so the functionals' agreement on their size shows little, and it's their changes between members that test them. The runs have a frozen core, and on our test molecules r²SCAN's 2p shifts of Al, Si, P and S were on average 6 to 7% larger than all-electron PySCF's, by up to 0.6 eV, and some metals' were off by as large a share or more. A small shift whose initial- and final-state parts nearly cancel can be off by a larger one. A member with unlike atoms of an element gives the sort that its note names. Unless the quantity names an element, that atom can be of another element from one member to the next, as the one that binds comes first. Outside metals each face has its own zero, its vacuum level, so a change of binding energy between faces includes that of their potentials, and spectra wouldn't show it as it stands. Members can differ in their site and coverage, and their own records have the known errors."], "members": [{"member": "bare Co(0001)", "note": "1s of O in Cl3OW, bonded to W, and to Co of the surface; counted from free WOCl4's O bonded to W; its sort is unchecked against measurements", "r²SCAN": -3.66, "RPBE": -3.57, "PBEsol": -3.28}, {"member": "bare Mo(110)", "note": "1s of O in Cl3OW, bonded to W, and to Mo of the surface; counted from free WOCl4's O bonded to W; its sort is unchecked against measurements", "r²SCAN": -4.04, "RPBE": -3.97, "PBEsol": -3.71}, {"member": "bare Ru(0001)", "note": "1s of O in Cl3OW, bonded to W, and to Ru of the surface; counted from free WOCl4's O bonded to W; its sort is unchecked against measurements", "r²SCAN": -3.54, "RPBE": -3.48, "PBEsol": -3.2}, {"member": "bare Rh(111)", "note": "1s of O in Cl2OW, bonded to W, and to Rh of the surface; counted from free WOCl4's O bonded to W; its sort is unchecked against measurements", "r²SCAN": -3.42, "RPBE": -3.37, "PBEsol": -3.08}, {"member": "bare W(110)", "note": "1s of O in ClOW, bonded to W, and to W of the surface; counted from free WOCl4's O bonded to W; its sort is unchecked against measurements", "r²SCAN": -3.91, "RPBE": -3.88, "PBEsol": -3.68}, {"member": "bare Ir(111)", "note": "1s of O in Cl3OW, bonded to W, and to Ir of the surface; counted from free WOCl4's O bonded to W; its sort is unchecked against measurements", "r²SCAN": -3.02, "RPBE": -2.98, "PBEsol": -2.73}], "agreement": {"margin": 0.1, "all methods": {"on_each_member's_sign": {"agree": 6, "disagree": 0}, "on_each_pair's_order": {"agree": 13, "disagree": 0, "too_close_to_tell": 2}}, "RPBE against r²SCAN": {"on_each_member's_sign": {"agree": 6, "disagree": 0}, "on_each_pair's_order": {"agree": 13, "disagree": 0, "too_close_to_tell": 2}, "mean_difference": 0.0567, "mean_absolute_difference_as_percent_of_the_mean_size": 1.6, "mean_absolute_difference_in_changes_between_members_as_percent_of_their_mean_size": 6.0}, "PBEsol against r²SCAN": {"on_each_member's_sign": {"agree": 6, "disagree": 0}, "on_each_pair's_order": {"agree": 13, "disagree": 0, "too_close_to_tell": 2}, "mean_difference": 0.318, "mean_absolute_difference_as_percent_of_the_mean_size": 8.8, "mean_absolute_difference_in_changes_between_members_as_percent_of_their_mean_size": 13.6}}}, {"quantity": "shift from the substrate's own line, of a surface atom that the species has changed, in eV", "methods_and_checks": ["Plane-wave PAW DFT in VASP 6.6.1, as the difference of total energies with and without a core hole, corrected on a surface for the hole's periodic images. Each functional takes the same structure, which r²SCAN+rVV10 in our DFT code relaxed, mostly from a learned potential's proposal. Each element's binding energies are tied to one measured line, so the functionals' agreement on their size shows little, and it's their changes between members that test them. The runs have a frozen core, and on our test molecules r²SCAN's 2p shifts of Al, Si, P and S were on average 6 to 7% larger than all-electron PySCF's, by up to 0.6 eV, and some metals' were off by as large a share or more. A small shift whose initial- and final-state parts nearly cancel can be off by a larger one. A member with unlike atoms of an element gives the sort that its note names. Unless the quantity names an element, that atom can be of another element from one member to the next, as the one that binds comes first. Outside metals each face has its own zero, its vacuum level, so a change of binding energy between faces includes that of their potentials, and spectra wouldn't show it as it stands. Members can differ in their site and coverage, and their own records have the known errors."], "members": [{"member": "bare Co(0001)", "note": "2p3/2 of surface Co bonded to 9 Co, and to O of the species; its own record has a doubt; its sort is unchecked against measurements", "r²SCAN": -0.06, "RPBE": -0.1, "PBEsol": -0.1}, {"member": "bare Mo(110)", "note": "3d5/2 of surface Mo bonded to 10 Mo, and to O of the species; its sort is unchecked against measurements", "r²SCAN": 0.06, "RPBE": 0.03, "PBEsol": 0.02}, {"member": "bare Ru(0001)", "note": "3d5/2 of surface Ru bonded to 9 Ru, and to O of the species; its sort is unchecked against measurements", "r²SCAN": -0.07, "RPBE": -0.07, "PBEsol": -0.05}, {"member": "bare Rh(111)", "note": "3d5/2 of surface Rh bonded to 9 Rh, and to O of the species; its sort is unchecked against measurements", "r²SCAN": -0.31, "RPBE": -0.32, "PBEsol": -0.32}, {"member": "bare W(110)", "note": "4f7/2 of surface W bonded to 10 W, and to O of the species; its sort is unchecked against measurements", "r²SCAN": 0.34, "RPBE": 0.3, "PBEsol": 0.3}, {"member": "bare Ir(111)", "note": "4f7/2 of surface Ir bonded to 9 Ir, and to O of the species; its sort is unchecked against measurements", "r²SCAN": -0.09, "RPBE": -0.09, "PBEsol": -0.09}], "agreement": {"margin": 0.1, "all methods": {"on_each_member's_sign": {"agree": 2, "disagree": 0, "too_close_to_tell": 4}, "on_each_pair's_order": {"agree": 11, "disagree": 0, "too_close_to_tell": 4}}, "RPBE against r²SCAN": {"on_each_member's_sign": {"agree": 2, "disagree": 0, "too_close_to_tell": 4}, "on_each_pair's_order": {"agree": 11, "disagree": 0, "too_close_to_tell": 4}, "mean_difference": -0.02, "mean_absolute_difference_as_percent_of_the_mean_size": 12.9, "mean_absolute_difference_in_changes_between_members_as_percent_of_their_mean_size": 9.2}, "PBEsol against r²SCAN": {"on_each_member's_sign": {"agree": 2, "disagree": 0, "too_close_to_tell": 4}, "on_each_pair's_order": {"agree": 11, "disagree": 0, "too_close_to_tell": 4}, "mean_difference": -0.0183, "mean_absolute_difference_as_percent_of_the_mean_size": 16.1, "mean_absolute_difference_in_changes_between_members_as_percent_of_their_mean_size": 12.1}}}]}